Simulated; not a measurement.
{"material": "amorphous Si₃N₄", "defect": "Cd in place of Si", "method": "These results are calculated by density functional theory, in the hybrid HSE06 unless a key names another functional. The film is modelled by 6 periodic cells, with no surface, which were chosen from 32 for a low energy, a wide gap and few dangling bonds. First learned NEP potentials quenched them from the melt at about 20 K/ps and a chosen density, with springs against gas molecules, and the learned PET-MAD-S 1.6 annealed those. r²SCAN then aged each by keeping whichever of over 100 local disturbances lowered it, and r²SCAN+rVV10 relaxed it to zero stress. Plain r²SCAN then relaxed its atoms once more. Each site is a random Si atom of a cell. The film only relaxes about the defect, and isn't melted or annealed with it, so an impurity that was there during growth may be bonded otherwise. Our plane-wave PAW DFT code relaxed each charge at fixed volume and spin, first in r²SCAN (500 eV) from distorted starts and from the neighbouring charges' structures, and then in HSE06 (450 eV) from the best of those, at Γ. Spin–orbit coupling and zero-point motion are left out. Charged cells have Kumagai and Oba's correction, and vertical levels that of Gake et al., both in our own code, with the film's dielectric constants from perturbation theory in r²SCAN, at Γ in one to three of its cells.", "known_error": "In our tests, mostly on vacancies, H and main-group guests in oxides and nitrides, a site's thermodynamic level in HSE06 moved by 0.05 eV in VASP at the same structures (root mean square), by 0.2 in a cell four times as large, and by 0.2 with 60% more starts, which moved a mean of six sites by 0.1. Most hardly moved, and a few by 1 eV or more. Those starts moved HSE06's vertical levels by 0.4 eV, and formation energies in both HSE06 and r²SCAN by 0.2, apart from two sites in Si₃N₄. Where we compared them, HSE06's gaps of such cells lay from about 1.5 eV under measured ones (SiO₂ and AlN) to about 1 over (Nb₂O₅), so whether a level near an edge is in a real film's gap isn't settled.", "check_against_measurements": "We found no measured level of an identified defect in an amorphous nitride. In HSE06, eleven vertical levels in amorphous oxides were 0.9 eV from measured absorption, photoemission and detrapping energies (root mean square), which misses our bar of 0.6, though an absorption also has the attraction that these leave out. The error in a change was 1.2 eV, against 2.1 for predicting none. HSE06's thermodynamic levels in two silicate glasses failed against redox potentials in melts: under 80% of pairs were in order, and changes were worse than predicting none. A melt compensates each charge and these cells don't, and the errors follow the defect's charge, by about 1 eV for each unit.", "definitions": "A level is the Fermi level at which two relaxed charges are equal in energy, whatever barrier lies between them. A vertical level keeps the atoms of its first charge, and has no attraction between electron and hole. Each method's edges are its own highest filled and lowest empty levels of the same cell with nothing added. They can be tail states, and they and the film's own traps can lie on the miscoordinated atoms that a fast quench leaves. U is the level at which a charge gains an electron less that at which it loses one. It is given only at sites where every carrier is on or beside the defect, and the spin on the Cd changes in both steps with no bond between anions made or broken, so its mean needn't be the difference of the mean levels. A carrier counts as spread if under about half of it lies in a sphere of 15 atoms' volume. So small a cell can't hold a shallow, hydrogen-like state. A state with no unpaired electron is spin-restricted. Each method has its own state of each charge, which is the lowest that it found, except that one with a spread carrier has to be 0.7 eV lower to count, and one with a carrier trapped elsewhere 0.5 eV. Charges that weren't tried can be lower, as the film itself can trap further carriers. A bond is any contact within 0.45 Å of the covalent radii's sum that no third atom bridges at over 80°. Formation energies have the Fermi level at the method's own valence edge, and exchange atoms with hcp Cd and Si. They leave out what the glass itself gained, where undoing the defect shows a gain. If the Cd held all the change, its formal valence would be the charge plus 4. An atom's spin or share is that in its Voronoi cell.", "charges_tried": ["0", "−1", "−2"], "site": "6 of 6", "place_angstrom": [7.45, 1.14, 1.7], "bonds_of_the_Si_that_was_there_in_r2scan": "N at 1.71, N at 1.76, N at 1.76, N at 1.77 Å", "the_host_cells_atoms_by_number_of_bonds_in_r2scan": {"N": {"2": 1, "3": 60, "4": 3}, "Si": {"4": 46, "5": 2}}, "structure_before_relaxing_made_from_the_r2scan_host": {"lattice_angstrom": [[10.866, -0.088, 0.295], [-0.088, 10.494, 0.04], [0.295, 0.04, 10.724]], "positions_angstrom": {"N1": [0.56, 8.47, 8.02], "N2": [6.77, 1.31, 4.65], "N3": [5.46, 4.02, 6.15], "N4": [11.08, 0.32, 6.67], "N5": [6.6, 5.44, 7.87], "N6": [0.58, 2.93, 6.94], "N7": [1.44, 10.17, 0.39], "N8": [7.88, 6.0, 10.3], "N9": [8.5, 2.17, 2.71], "N10": [9.16, 0.1, 4.57], "N11": [7.4, 5.54, 5.11], "N12": [8.8, 4.0, 6.97], "N13": [10.14, 1.67, 0.5], "N14": [2.56, 9.46, 6.2], "N15": [0.53, 8.18, 5.36], "N16": [10.78, 8.97, 2.85], "N17": [2.85, 3.93, 5.92], "N18": [7.27, 5.29, 2.46], "N19": [3.77, 9.6, 8.88], "N20": [6.74, 8.08, 8.52], "N21": [9.9, 2.83, 4.82], "N22": [2.49, 5.02, 10.79], "N23": [3.82, 8.86, 0.98], "N24": [2.73, 0.16, 2.77], "N25": [8.17, 10.1, 2.03], "N26": [4.64, 6.51, 2.17], "N27": [5.17, 9.72, 3.69], "N28": [9.37, 2.07, 8.68], "N29": [5.74, 4.02, 1.01], "N30": [5.74, 1.39, 2.04], "N31": [5.2, 10.49, 7.02], "N32": [3.22, 2.82, 1.86], "N33": [2.08, 2.42, 10.16], "N34": [2.97, 1.57, 7.5], "N35": [4.16, 4.04, 8.75], "N36": [0.48, 3.46, 2.01], "N37": [10.99, 0.88, 2.86], "N38": [0.36, 0.39, 8.91], "N39": [8.87, 3.8, 0.54], "N40": [10.94, 6.4, 10.22], "N41": [3.0, 8.14, 3.52], "N42": [2.31, 6.0, 8.01], "N43": [2.71, 6.46, 5.18], "N44": [4.73, 4.79, 3.91], "N45": [5.19, 7.09, 4.96], "N46": [8.89, 6.88, 6.83], "N47": [2.33, 7.55, 10.11], "N48": [9.02, 7.32, 1.6], "N49": [9.65, 6.61, 4.09], "N50": [7.03, 9.1, 5.88], "N51": [7.68, 1.71, 10.8], "N52": [6.64, 2.66, 8.36], "N53": [9.05, 9.47, 7.54], "N54": [0.88, 6.53, 1.98], "N55": [0.31, 5.39, 5.89], "N56": [9.08, 8.6, 9.98], "N57": [6.46, 8.27, 0.68], "N58": [6.57, 10.36, 9.38], "N59": [4.82, 1.87, 10.21], "N60": [4.96, 6.52, 9.99], "N61": [7.26, 7.85, 3.43], "N62": [4.25, 1.96, 4.33], "N63": [1.7, 2.18, 4.42], "N64": [8.2, 1.24, 6.52], "Si65": [0.89, 9.34, 6.56], "Si66": [2.95, 9.13, 10.43], "Si67": [10.32, 6.74, 5.67], "Si68": [1.88, 3.47, 0.88], "Si69": [6.73, 0.32, 6.06], "Si70": [2.07, 5.41, 6.33], "Si71": [3.76, 9.37, 2.68], "Si72": [5.75, 5.49, 5.22], "Si73": [10.85, 1.45, 8.01], "Si74": [4.27, 3.53, 5.05], "Si75": [6.41, 1.53, 9.67], "Si76": [9.79, 2.87, 1.7], "Si77": [5.62, 3.99, 7.84], "Si78": [1.17, 6.35, 0.41], "Si79": [3.48, 2.45, 9.13], "Si80": [1.11, 10.22, 2.11], "Si81": [9.62, 10.22, 3.07], "Si82": [3.46, 5.54, 9.41], "Si83": [9.39, 6.96, 10.65], "Si84": [1.24, 7.14, 8.8], "Si85": [5.44, 9.52, 8.44], "Si86": [6.53, 6.42, 9.26], "Si87": [8.01, 6.3, 3.68], "Si88": [8.48, 1.75, 4.43], "Si89": [5.54, 5.07, 2.37], "Si90": [2.92, 1.78, 3.28], "Si91": [7.44, 4.7, 0.83], "Si92": [7.69, 8.43, 1.91], "Si93": [6.12, 8.46, 4.52], "Si94": [4.84, 7.47, 0.77], "Si95": [11.19, 2.34, 3.77], "Si96": [7.95, 5.44, 6.74], "Si97": [9.18, 2.37, 10.31], "Si98": [10.43, 7.3, 2.68], "Si99": [4.79, 2.54, 1.08], "Si100": [10.35, 3.78, 6.24], "Si101": [3.87, 6.66, 3.83], "Si102": [8.17, 2.56, 7.61], "Si103": [7.41, 8.99, 9.97], "Si104": [7.93, 8.29, 7.11], "Si105": [10.16, 9.35, 8.9], "Si106": [2.25, 8.09, 5.03], "Si107": [3.48, 10.44, 7.3], "Si108": [5.49, 0.96, 3.66], "Si109": [2.04, 2.47, 6.17], "Si110": [0.99, 1.05, 10.33], "Si111": [9.46, 0.06, 6.2], "Cd112": [7.45, 1.14, 1.7]}}, "gap_in_hse06_ev": 3.91, "gap_in_r2scan_ev": 3.02, "levels": [{"charges": "0/−1", "above_valence_edge_in_hse06_ev": 0.75, "below_conduction_edge_in_hse06_ev": 3.16, "above_valence_edge_in_r2scan_ev": 0.11, "notes_on_hse06": ["Here a carrier lies mainly on the film's atoms beyond the defect's first neighbours at charge 0, in a trap that the film has anyway or that the defect made."]}, {"charges": "−1/−2", "above_valence_edge_in_hse06_ev": 0.68, "below_conduction_edge_in_hse06_ev": 3.23, "above_valence_edge_in_r2scan_ev": 0.37, "notes_on_hse06": ["Here the spin changes on the atoms beside the Cd, and hardly on the Cd itself."]}, {"charges": "0/−2", "above_valence_edge_in_hse06_ev": 0.72, "below_conduction_edge_in_hse06_ev": 3.19, "above_valence_edge_in_r2scan_ev": 0.24, "notes_on_hse06": ["Here a carrier lies mainly on the film's atoms beyond the defect's first neighbours at charge 0, in a trap that the film has anyway or that the defect made."]}], "vertical_levels": [{"from_charge": "−1", "to_charge": "−2", "above_valence_edge_in_hse06_ev": 1.39, "below_conduction_edge_in_hse06_ev": 2.52}], "states_in_hse06": [{"charge": "0", "unpaired_electrons": 2, "carriers": "some trapped elsewhere in the film", "lowest_of_the_charges_tried_at_fermi_levels": "below 0.72 eV", "formation_energy_in_r2scan_ev": 6.77, "bonds_of_the_added_Cd": "N at 2.04, N at 2.11, N at 2.12, N at 2.46 Å", "atoms_with_most_spin": [{"atom": "N54", "spin": 0.76, "from_the_added_atom_angstrom": 6.8, "bonds": "Si at 1.68, Si at 1.70 Å"}, {"atom": "N9", "spin": 0.57, "from_the_added_atom_angstrom": 2.5, "bonds": "Si at 1.74, Si at 1.74, Cd at 2.46 Å"}, {"atom": "N21", "spin": 0.27, "from_the_added_atom_angstrom": 4.6, "bonds": "Si at 1.74, Si at 1.78, Si at 1.86 Å"}], "other_minima": [{"uncorrected_energy_over_this_in_hse06_ev": 0.24, "unpaired_electrons": 2}, {"uncorrected_energy_over_this_in_hse06_ev": 0.97, "unpaired_electrons": 0}], "unpaired_electrons_tried_in_either_method": [0, 2], "starts": {"HSE06": 4, "r²SCAN": 17}, "largest_force_ev_per_angstrom": 0.012, "relaxed_positions_of_atoms_that_moved_over_0.15_angstrom": {"N9": [8.73, 2.41, 2.97], "N16": [10.97, 8.88, 2.89], "N25": [8.52, 9.82, 1.98], "N30": [5.35, 1.37, 2.04], "N48": [9.07, 7.15, 1.61], "N51": [7.51, 2.15, 10.59], "N52": [6.54, 2.59, 8.13], "Si81": [9.75, 10.11, 3.08], "Cd112": [7.35, 0.89, 1.6]}}, {"charge": "−1", "unpaired_electrons": 1, "carriers": "on or beside the defect", "formation_energy_in_r2scan_ev": 6.88, "correction_included_in_hse06_ev": 0.06, "bonds_of_the_added_Cd": "N at 2.09, N at 2.10, N at 2.13, N at 2.21 Å", "atoms_with_most_spin": [{"atom": "N25", "spin": 0.65, "from_the_added_atom_angstrom": 2.1, "bonds": "Si at 1.72, Si at 1.74, Cd at 2.09 Å"}], "other_minima": [{"uncorrected_energy_over_this_in_hse06_ev": -0.36, "unpaired_electrons": 1, "carriers": "some trapped elsewhere in the film"}], "unpaired_electrons_tried_in_either_method": [1], "starts": {"HSE06": 3, "r²SCAN": 8}, "largest_force_ev_per_angstrom": 0.036, "relaxed_positions_of_atoms_that_moved_over_0.15_angstrom": {"N9": [8.66, 2.29, 2.86], "N16": [10.93, 8.87, 2.9], "N21": [9.98, 2.77, 4.94], "N25": [8.47, 9.78, 2.08], "N30": [5.34, 1.33, 2.02], "N48": [9.08, 7.14, 1.6], "N51": [7.53, 2.11, 10.56], "N52": [6.53, 2.6, 8.14], "Si81": [9.78, 10.1, 3.18], "Si92": [7.76, 8.22, 1.9], "Cd112": [7.4, 0.96, 1.62]}}, {"charge": "−2", "unpaired_electrons": 0, "lowest_of_the_charges_tried_at_fermi_levels": "above 0.72 eV", "formation_energy_in_r2scan_ev": 7.25, "correction_included_in_hse06_ev": 0.53, "bonds_of_the_added_Cd": "N at 2.06, N at 2.14, N at 2.14, N at 2.23 Å", "unpaired_electrons_tried_in_either_method": [0], "starts": {"HSE06": 1, "r²SCAN": 6}, "largest_force_ev_per_angstrom": 0.045, "relaxed_positions_of_atoms_that_moved_over_0.15_angstrom": {"N9": [8.65, 2.34, 2.86], "N16": [10.91, 8.88, 2.93], "N21": [9.98, 2.77, 4.95], "N25": [8.49, 9.81, 1.98], "N30": [5.32, 1.35, 2.03], "N48": [9.06, 7.13, 1.62], "N51": [7.52, 2.16, 10.56], "N52": [6.52, 2.6, 8.13], "Si92": [7.79, 8.31, 1.92], "Cd112": [7.39, 0.97, 1.63]}}]}